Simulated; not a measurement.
{"formula": "TlInTe2", "space_group": "I4/mcm", "property": "the band gap in LAK, TASK, mTASK or HLE17, semilocal stand-ins for a hybrid", "method": {"name": "a meta-GGA made for gaps, starting from the crystal as relaxed in r²SCAN+rVV10", "program": "VASP 6.6.1", "settings": {"functional": "HLE17"}, "run_in": "HLE17", "in_general": "Each meta-GGA is self-consistent on the ground state's structure and magnetic order, without spin–orbit coupling. In our tests against measured gaps, mean errors for s–p semiconductors and wide-gap insulators were: TASK +0.1 and −0.5 eV, mTASK +0.4 and +0.5, LAK −0.2 and −2.4, HLE17 −0.3 and −1.7, and r²SCAN −0.6 and −2.5. All were low for oxides with empty d shells, and TASK averaged −0.7 in oxides and fluorides. VASP gives the levels, and our own scripts find the band edges. Any check in GPAW calls Libxc through a wrapper of our own for LAK and HLE17, and makes some of its PAW files afresh.", "caveats": ["HLE17's authors scaled its exchange and correlation empirically, partly to match semiconductors' measured band gaps, and this crystal may have been among those used."]}, "values": {"band_gap_in_HLE17_in_eV": 0.87, "excess_of_the_least_direct_gap_over_the_band_gap_in_HLE17_in_eV": 0.34}, "structure": {"cell": {"a": 8.525, "c": 7.22}, "sites": [["Tl", "4a", 0, 0, 0.25], ["In", "4b", 0, 0.5, 0.25], ["Te", "8h", 0.1803, 0.6803, 0]], "relaxed_in": "r²SCAN+rVV10", "starting_structure": "a measured one from the Crystallography Open Database"}, "notes_on_the_results": {"notes": ["Band gap in HLE17, by VASP, on the structure that r²SCAN+rVV10 gave: 0.87 eV, indirect, from the zone-boundary point k = (1, 0, 0) to a point near k = (0.5, 0.5, 0.26). The least direct gap is 1.21 eV, at a point near k = (1, 0, 0.13). Here k is in the reciprocal axes of the conventional cell.", "Band gap in r²SCAN+rVV10 itself, by our DFT code in the ground state: 0.71 eV, indirect, from the zone-boundary point k = (1, 0, 0) to a point near k = (0.5, 0.5, 0.26)."]}, "run_times": {"this_calculation": ["VASP, HLE17 ground state and band-edge search (8 atoms, 4×4×4 k-mesh): 4.3 min on 16 vCPUs (AMD EPYC)."]}}